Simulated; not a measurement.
{"material": "amorphous SiO₂/largely crystalline HfO₂ with an oxide layer of 75% Ti and 25% Te", "family": "dipole layers between amorphous silica and largely crystalline hafnia", "design": {"dopant": "Ti", "codopant": "Te", "share": 25}, "added_cations_1e14_per_cm2": {"Te": 1.81, "Ti": 5.44}, "method": "Learned potentials made this structure. NEP89 quenched the two films, and PET-MAD relaxed them, and then, with every mass set to 25 u, melted the middle of the stack at 5000 K, held it at 3200 K for 4.5 ps, cooled it to 1400 K in 9 ps and then to 100 K, and relaxed it. r²SCAN at 500 eV (PAW, Γ point, dipole correction) then relaxed it for up to 12 steps, towards 0.12 eV/Å. Atoms tagged 0 stayed where the potentials put them, and those tagged 2 moved as one body. The undoped stacks' and crystalline oxides' values were calculated beforehand in the DFT code, with the same PAW files. A threshold shift is the vacuum step of a blank, which is the same stack with a layer of HfO₂, less this stack's.", "check_against_measurements": "This method missed its check: for six elements, differences between mean shifts were 0.32 V off, where 0.25 was allowed and predicting no change gives 0.44. That supports a large change's direction, and not its size. The other quantities are unchecked. No measured shift was compared for Te. Measured with Ti alone, in other stacks: about +0.25 V for 1 nm of its oxide (Maeng et al., Applied Physics Letters 96, 082905, 2010).", "limits": "There is no silicon channel, gate metal or fixed charge, and the layer was put at the interface by hand. The potentials have no explicit long-range electrostatics. PET-MAD's energies favour large dipoles more than r²SCAN's do, so it probably exaggerates differences between layers. The slab's free faces can set its gap. The melt's height is fixed by an assumed volume for each oxide, which the added thickness mostly repeats.", "note": "This is one small glass. Its step scatters from glass to glass by 0.6 to 1.2 V, depending on the layer, so only the mean of many is a prediction. A state's shares are as the DFT code divides it among the atoms, and another division would give other shares.", "zero_of_the_shifts": "The blank only adds HfO₂ to HfO₂, which should shift nothing, yet its vacuum step lies 0.26 ± 0.05 V from that of the stack with no layer, for an unknown cause. So the zero of these shifts is unsure by about that much, and those from the blank were mostly more negative than the measured ones.", "threshold_shift_of_all_cells_V": {"mean": -0.373, "standard_error": 0.063, "cells": 126, "mean_from_the_stack_with_no_layer": -0.104}, "r2SCAN": {"vacuum_step_hafnia_less_silica_eV": -2.281, "slab_gap_eV": 3.099, "highest_filled_state_shares": {"O": 0.94, "Si": 0.04, "Hf": 0.0, "Ti": 0.02, "Te": 0.0}, "lowest_empty_state_shares": {"O": 0.22, "Si": 0.0, "Hf": 0.04, "Ti": 0.73, "Te": 0.01}, "threshold_shift_V": 0.49, "largest_force_left_eV_per_angstrom": 0.104, "dopants": {"Te": {"effective_coordination_number": 2.86, "oxygen_bond_angstrom": 1.907, "share_of_its_oxygens_on_Si": 0.17, "share_of_its_oxygens_on_Hf": 0.67}, "Ti": {"effective_coordination_number": 4.23, "oxygen_bond_angstrom": 1.857, "share_of_its_oxygens_on_Si": 0.27, "share_of_its_oxygens_on_Hf": 0.59}}, "Si_O_Si_bridges": 44, "oxygens_on_one_Si": 8, "O_O_bonds": 0}, "structure_from_the_learned_potentials": {"cell_angstrom": [10.5, 10.5, 29.0], "elements": "O O Si O Si O Si O O O O Si O Si O O Si O O O O O O Si O O O O Si O O O Si Si Si O O Si O O Si O Si O O Si Si O O Si O Si Si O Si Si O O O O O O O O O O O Si O O Si Si Hf O O Hf O Hf Hf O O O O O O Hf O Hf O O O O O Hf Hf O Hf Hf O O Hf Hf O O Hf Hf Hf O O Hf O Hf O O O O O O Hf Hf O O O Hf O Hf O O O O O O O O O O O O Hf O O O Hf Hf O Ti O Ti O Ti Ti Ti O O O O O O O O Te O Te O Ti O O O", "tags": "111000110001001010101111110011110111101001001100010100001011100110110101222222112212222211212222122111211211212111222212121211211121111121121121111111111111111111111111", "positions_angstrom": [[6.89, 2.535, 10.295], [3.005, 5.57, 9.921], [8.084, 4.877, 11.77], [10.055, 2.446, 8.909], [4.059, 4.326, 5.959], [10.076, 6.903, 7.751], [2.238, 6.696, 10.753], [8.743, 9.143, 12.09], [9.13, 8.247, 5.872], [6.52, 6.773, 7.714], [8.006, 0.011, 5.804], [4.276, 8.78, 10.445], [5.602, 4.932, 5.893], [1.937, 6.441, 5.651], [1.236, 7.439, 9.701], [5.473, 0.71, 6.542], [6.037, 7.09, 13.959], [7.048, 4.171, 7.946], [6.52, 7.937, 12.651], [9.766, 10.467, 7.657], [8.98, 0.344, 10.097], [5.376, 8.007, 9.593], [3.328, 9.598, 9.401], [2.934, 0.657, 9.288], [4.892, 3.946, 9.514], [7.113, 3.798, 12.591], [3.003, 5.303, 5.113], [2.064, 6.485, 7.276], [9.063, 0.194, 11.694], [5.236, 8.21, 14.902], [2.087, 3.348, 9.052], [2.819, 0.622, 12.541], [3.913, 1.186, 6.386], [7.841, 7.865, 11.679], [6.509, 3.903, 9.473], [4.89, 9.86, 11.499], [5.022, 5.928, 13.476], [9.46, 9.825, 6.167], [7.293, 5.044, 10.344], [7.665, 1.368, 7.999], [1.809, 9.397, 5.909], [7.818, 7.887, 10.03], [6.841, 5.403, 6.891], [6.835, 9.361, 7.918], [8.397, 6.426, 12.174], [0.954, 2.519, 9.858], [6.793, 7.977, 8.773], [0.389, 10.054, 5.383], [3.007, 0.001, 5.676], [4.244, 0.832, 11.759], [3.948, 2.685, 5.667], [3.382, 4.308, 9.014], [1.074, 7.456, 8.112], [0.328, 6.162, 5.346], [9.141, 1.09, 8.673], [9.542, 6.713, 6.224], [1.096, 3.105, 11.357], [3.537, 4.511, 7.44], [3.909, 1.461, 10.31], [0.221, 2.964, 14.545], [1.399, 6.118, 12.017], [3.166, 1.264, 7.831], [1.465, 8.93, 7.471], [7.947, 1.203, 12.324], [3.367, 7.732, 11.26], [2.218, 7.992, 5.147], [0.045, 0.549, 12.243], [6.835, 2.32, 11.922], [8.254, 5.712, 6.111], [1.42, 0.938, 9.767], [6.946, 0.243, 7.048], [1.377, 10.408, 12.93], [9.909, 8.91, 23.45], [2.905, 2.413, 21.881], [8.154, 4.817, 23.876], [8.158, 1.002, 22.361], [9.903, 2.415, 21.878], [4.656, 1.002, 22.364], [3.338, 7.842, 16.223], [6.179, 9.603, 19.182], [2.906, 7.66, 21.864], [1.157, 10.054, 23.882], [8.156, 6.459, 20.248], [8.16, 10.059, 23.882], [9.907, 5.133, 22.062], [6.408, 8.911, 23.454], [6.406, 10.387, 22.072], [1.159, 6.248, 22.344], [8.453, 8.872, 19.547], [6.442, 6.76, 17.982], [4.654, 10.058, 23.887], [1.027, 1.136, 20.034], [9.912, 7.661, 21.862], [2.908, 3.666, 23.462], [6.406, 3.669, 23.457], [8.155, 2.373, 23.833], [9.887, 2.58, 19.774], [9.905, 3.667, 23.46], [9.908, 10.387, 22.066], [1.311, 8.825, 12.802], [1.402, 10.328, 18.241], [2.666, 7.674, 19.788], [4.658, 2.371, 23.838], [9.292, 4.498, 16.753], [6.622, 7.722, 19.759], [1.157, 1.002, 22.36], [4.699, 5.424, 18.153], [1.116, 6.411, 20.241], [1.157, 7.612, 23.82], [9.877, 7.419, 19.676], [1.157, 4.811, 23.878], [6.218, 2.464, 15.93], [8.279, 3.806, 20.146], [4.549, 1.473, 20.217], [6.407, 5.134, 22.056], [8.16, 7.618, 23.815], [6.402, 2.413, 21.877], [2.909, 5.131, 22.064], [2.65, 2.636, 19.646], [8.158, 6.251, 22.342], [8.06, 2.479, 15.338], [4.658, 4.815, 23.878], [5.87, 0.66, 14.915], [2.907, 8.909, 23.452], [9.004, 2.006, 17.974], [7.742, 5.782, 16.728], [1.153, 2.368, 23.834], [5.624, 4.517, 19.824], [0.86, 8.79, 19.481], [2.913, 1.291, 18.092], [6.409, 7.664, 21.863], [6.266, 1.053, 17.483], [8.268, 1.06, 20.237], [4.234, 5.832, 16.14], [6.41, 4.246, 17.11], [9.325, 7.133, 17.558], [4.661, 7.617, 23.815], [2.419, 4.164, 13.796], [4.62, 0.243, 18.607], [2.907, 10.385, 22.068], [4.478, 9.544, 16.847], [4.657, 6.84, 20.086], [4.658, 6.25, 22.343], [8.04, 0.068, 18.481], [0.958, 3.686, 19.588], [9.561, 8.641, 16.485], [7.753, 9.328, 16.512], [9.544, 2.821, 16.277], [7.193, 6.482, 14.973], [0.853, 7.218, 13.747], [3.915, 4.911, 14.522], [0.654, 4.356, 12.771], [3.492, 3.929, 18.441], [0.007, 5.634, 13.962], [9.523, 4.207, 11.88], [10.121, 8.19, 14.903], [2.367, 7.005, 14.707], [4.753, 3.387, 15.007], [0.748, 1.79, 16.741], [1.751, 8.966, 16.803], [1.798, 2.1, 15.161], [3.173, 6.905, 18.015], [6.624, 2.98, 19.833], [1.293, 0.36, 14.528], [6.007, 9.714, 15.826], [5.359, 1.808, 12.41], [3.201, 9.519, 19.264], [9.912, 10.082, 17.651]]}, "structure_after_r2SCAN": {"cell_angstrom": [10.5, 10.5, 29.0], "elements": "O O Si O Si O Si O O O O Si O Si O O Si O O O O O O Si O O O O Si O O O Si Si Si O O Si O O Si O Si O O Si Si O O Si O Si Si O Si Si O O O O O O O O O O O Si O O Si Si Hf O O Hf O Hf Hf O O O O O O Hf O Hf O O O O O Hf Hf O Hf Hf O O Hf Hf O O Hf Hf Hf O O Hf O Hf O O O O O O Hf Hf O O O Hf O Hf O O O O O O O O O O O O Hf O O O Hf Hf O Ti O Ti O Ti Ti Ti O O O O O O O O Te O Te O Ti O O O", "tags": "111000110001001010101111110011110111101001001100010100001011100110110101222222112212222211212222122111211211212111222212121211211121111121121121111111111111111111111111", "positions_angstrom": [[6.935, 2.583, 10.276], [3.024, 5.571, 9.923], [8.072, 4.919, 11.684], [10.055, 2.446, 8.909], [4.059, 4.326, 5.959], [10.076, 6.903, 7.751], [2.246, 6.702, 10.735], [8.633, 9.168, 12.103], [9.13, 8.247, 5.872], [6.52, 6.773, 7.714], [8.006, 0.011, 5.804], [4.292, 8.778, 10.458], [5.602, 4.932, 5.893], [1.937, 6.441, 5.651], [1.242, 7.45, 9.7], [5.473, 0.71, 6.542], [5.819, 6.983, 13.735], [7.048, 4.171, 7.946], [6.415, 7.824, 12.481], [9.766, 10.467, 7.657], [8.962, 0.333, 10.087], [5.396, 7.997, 9.621], [3.35, 9.584, 9.402], [2.942, 0.638, 9.278], [4.872, 3.904, 9.505], [7.166, 3.835, 12.572], [3.003, 5.303, 5.113], [2.064, 6.485, 7.276], [9.031, 0.194, 11.68], [4.93, 8.109, 14.586], [2.07, 3.359, 9.063], [2.82, 0.595, 12.491], [3.913, 1.186, 6.386], [7.813, 7.861, 11.622], [6.482, 3.927, 9.458], [4.916, 9.872, 11.499], [4.841, 5.806, 13.234], [9.46, 9.825, 6.167], [7.176, 5.121, 10.334], [7.665, 1.368, 7.999], [1.809, 9.397, 5.909], [7.861, 7.893, 9.986], [6.841, 5.403, 6.891], [6.835, 9.361, 7.918], [8.429, 6.452, 12.128], [0.949, 2.488, 9.833], [6.793, 7.977, 8.773], [0.389, 10.054, 5.383], [3.007, 0.001, 5.676], [4.259, 0.844, 11.739], [3.948, 2.685, 5.667], [3.376, 4.302, 9.009], [1.074, 7.456, 8.112], [0.328, 6.162, 5.346], [9.141, 1.09, 8.673], [9.542, 6.713, 6.224], [1.075, 3.022, 11.354], [3.537, 4.511, 7.44], [3.914, 1.454, 10.288], [0.023, 2.913, 14.454], [1.358, 6.091, 11.958], [3.166, 1.264, 7.831], [1.465, 8.93, 7.471], [7.95, 1.236, 12.311], [3.367, 7.736, 11.274], [2.218, 7.992, 5.147], [0.022, 0.52, 12.214], [6.859, 2.364, 11.895], [8.254, 5.712, 6.111], [1.424, 0.914, 9.743], [6.946, 0.243, 7.048], [1.371, 10.402, 12.882], [9.612, 8.89, 23.19], [2.608, 2.393, 21.621], [7.857, 4.797, 23.616], [7.861, 0.983, 22.101], [9.607, 2.395, 21.618], [4.359, 0.983, 22.104], [3.122, 7.758, 16.011], [5.895, 9.57, 18.993], [2.609, 7.641, 21.604], [0.86, 10.035, 23.622], [7.859, 6.422, 20.002], [7.863, 10.039, 23.622], [9.611, 5.114, 21.802], [6.111, 8.892, 23.194], [6.109, 10.368, 21.812], [0.862, 6.228, 22.084], [8.163, 8.814, 19.268], [6.149, 6.671, 17.778], [4.357, 10.038, 23.627], [0.743, 1.104, 19.764], [9.615, 7.641, 21.602], [2.611, 3.646, 23.202], [6.11, 3.65, 23.198], [7.858, 2.353, 23.574], [9.598, 2.55, 19.516], [9.609, 3.647, 23.2], [9.612, 10.368, 21.806], [1.282, 8.815, 12.788], [1.1, 10.284, 17.929], [2.365, 7.64, 19.524], [4.362, 2.351, 23.578], [9.004, 4.387, 16.583], [6.326, 7.684, 19.514], [0.86, 0.982, 22.1], [4.397, 5.342, 17.965], [0.816, 6.379, 19.991], [0.86, 7.592, 23.56], [9.583, 7.366, 19.407], [0.861, 4.791, 23.618], [5.979, 2.372, 15.757], [7.965, 3.774, 19.841], [4.242, 1.43, 19.96], [6.11, 5.114, 21.796], [7.863, 7.599, 23.556], [6.106, 2.394, 21.617], [2.612, 5.111, 21.804], [2.36, 2.574, 19.365], [7.861, 6.232, 22.082], [7.807, 2.328, 15.13], [4.362, 4.795, 23.618], [5.49, 0.628, 14.739], [2.61, 8.89, 23.192], [8.718, 1.903, 17.75], [7.45, 5.671, 16.559], [0.856, 2.348, 23.575], [5.207, 4.386, 19.653], [0.559, 8.722, 19.15], [2.66, 1.226, 17.794], [6.112, 7.644, 21.604], [5.992, 1.052, 17.335], [7.981, 1.012, 19.992], [4.1, 5.772, 15.936], [6.148, 4.124, 16.983], [8.984, 7.035, 17.322], [4.364, 7.598, 23.556], [2.21, 4.057, 13.74], [4.335, 0.174, 18.369], [2.61, 10.366, 21.808], [4.318, 9.397, 16.66], [4.362, 6.779, 19.849], [4.361, 6.23, 22.083], [7.74, 0.024, 18.245], [0.675, 3.643, 19.343], [9.134, 8.548, 16.224], [7.382, 9.276, 16.259], [9.284, 2.728, 16.055], [6.943, 6.424, 14.813], [0.661, 7.17, 13.601], [3.74, 4.848, 14.35], [0.56, 4.329, 12.637], [3.153, 3.855, 18.112], [-0.168, 5.574, 13.818], [9.503, 4.23, 11.606], [9.892, 8.154, 14.714], [2.132, 6.853, 14.581], [4.56, 3.339, 14.812], [0.459, 1.707, 16.628], [1.647, 8.974, 16.568], [1.623, 2.144, 15.144], [2.88, 6.808, 17.782], [6.314, 2.926, 19.569], [1.282, 0.404, 14.465], [5.694, 9.592, 15.496], [5.372, 1.857, 12.352], [2.911, 9.482, 19.052], [9.604, 9.962, 17.319]]}, "run_times": ["melt and quench of 2 cells with the learned potential PET-MAD, 64 runs (168 atoms): 2,744 to 5,994 s each on 4 vCPUs (AMD EPYC, Intel Xeon).", "r²SCAN relaxation, 128 runs (168 atoms): 97 to 1,153 s each on 16 vCPUs (AMD EPYC, Intel Xeon).", "HSE06 single point, 4 runs (168 atoms): 422 to 689 s each on 16 vCPUs (AMD EPYC, Intel Xeon)."]}